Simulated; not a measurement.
{"formula": "BaCaAs2", "space_group": "P-6m2", "property": "spin–orbit splittings at the band edges", "method": {"name": "r²SCAN with spin–orbit coupling", "program": "dft", "known_error": "In our tests on 11 semiconductors with no atom heavier than tellurium, r²SCAN's split-off energies were typically 5% under the measured ones (in Carrier and Wei, arXiv:cond-mat/0403409), while its gaps are usually too narrow, and its spin splittings have had only one test against measurement (Sakano et al., arXiv:1205.3005)."}, "notes": ["The bands, and so the gap, were made self-consistent with spin–orbit coupling, with no atom moved."], "caution": "The crystal's structure or ground state is in some doubt; see the notes after the results.", "structure": {"cell": {"a": 4.751, "c": 6.362}, "sites": [["Ba", "1a", 0, 0, 0], ["Ca", "1d", "1/3", "2/3", 0.5], ["As", "2i", "2/3", "1/3", 0.3019]], "relaxed_in": "r²SCAN+rVV10", "starting_structure": "a calculated one from the Open Quantum Materials Database"}, "values": {"r²SCAN_gap_without_the_coupling_eV": 0.22, "r²SCAN_gap_with_the_coupling_eV": 0.15, "valence_top_at": "Γ", "conduction_bottom_at": "A", "valence_spin_splitting_meV": 0, "valence_spin_splitting_coefficient_α_eV_Å": "under 0.05", "conduction_spin_splitting_meV": 0, "conduction_spin_splitting_coefficient_α_eV_Å": "under 0.05"}, "ground_state": {"method": "r²SCAN+rVV10", "program": "dft", "energy_above_hull_meV_per_atom": 2, "magnetic_order": "none"}, "notes_on_the_results": {"notes": ["Without the coupling, neither edge is a threefold level that lies clear of the other bands, so no split-off energy is given.", "Spins at the valence edge: the band's two branches lie within 1 meV of each other. Near Γ they have no splitting that is linear in k, or one with a coefficient under 0.05 eV Å. The fit gives about 0.041, which is too small to be resolved here.", "Spins at the conduction edge: the band's two branches lie within 1 meV of each other. Near A they have no splitting that is linear in k, or one with a coefficient under 0.05 eV Å.", "The remaining notes are on the crystal's structure and ground state.", "In r²SCAN+rVV10, a gap as narrow as this crystal's is often half the real one, or less."]}, "run_times": {"this_property": ["r²SCAN single point, 2 runs (4 atoms): 5 s (100 k-points) and 7 s (384 k-points) on 4 vCPUs (AMD EPYC).", "r²SCAN single point with band energies, 2 runs (4 atoms, 245 k-points): 9 s (bands at 12 k-points) and 21 s (bands at 104 k-points) on 4 vCPUs (AMD EPYC).", "r²SCAN+SOC single point with band energies (4 atoms, 180 k-points, with a search for the band edges over many further k-points): 14 s on 16 vCPUs (AMD EPYC).", "Together these used 6.5 vCPU-minutes."]}}